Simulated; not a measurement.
{"conductor": "TiSi2 (C54)", "space_group": "Fddd (70)", "shape": "a free-standing (001) film", "atoms_in_the_bare_cut's_repeat": "Ti5Si10", "cover_on_the_upper_face": "H", "nominal_thickness_nm_at_r²SCAN's_lattice": 1.07, "series": ["The (001) films of TiSi2 (C54), with H on the upper face", "Covers on the 1.07 nm (001) film of TiSi2 (C54)"], "about": "The ballistic conductance counts the channels that are open along the current, with the atoms at rest. It's the most that this perfect periodic structure could pass, with ideal contacts, and isn't a resistivity: a real line conducts far less once it's longer than a mean free path, and roughness can scatter its surface's states most.", "method": "Plane-wave PAW DFT in VASP, in r²SCAN, PBEsol and RPBE, at 450 eV, with the datasets H, Si and Ti_pv, about 13 Å of vacuum and no dipole correction. The structure is r²SCAN's, and in PBEsol and RPBE it's scaled evenly to that method's own bulk volume, without being relaxed again. The self-consistent run, which gives the work function, has a Gaussian smearing of 0.06 eV, and k-points that span 60 Å or more. In its fixed potential we took the bands and their slopes at 240 k-points in r²SCAN. Our own script then continued each level linearly across its cell of that mesh, found the chemical potential at 300 K, and averaged the number of open channels over the electrons' energies. The bulk's values are calculated likewise, along the same direction. The nominal thickness is that of a layer that holds the conductor's atoms at the bulk's mean volume for an atom. The adsorption energy is over the bare film and half of a molecule of H2, at 0 K and with no zero-point energy, so a negative one binds. 1 fΩ m² is 10⁻¹⁵ Ω m², and one quantum is 77.5 µS.", "structure_found_by": "It's a flat cut through the crystal. It keeps r²SCAN's bulk lattice along its plane, in the shortest repeat. PBEsol relaxed all its atoms, both as cut and from a shaken start with no symmetry. The shaken one ended no lower, to within 6 meV, so r²SCAN then relaxed the other. Longer repeats and other packings weren't searched, so it needn't be the lowest form, and a real film might reconstruct or break up. One H atom in each repeat was then set on the upper face at 6 places in turn, and the whole film was shaken and relaxed in PBEsol. Those ended up to 0.62 eV apart, and r²SCAN relaxed the lowest, in any symmetry that it nearly had and that cost it no energy. It did the same for the next that was over 0.02 eV higher, and this is the lower of the two. Other coverages, other orders and starts beneath the face weren't tried. The cover has one atom in each repeat of the bare film, or 5.1 per nm². It's perfectly ordered, so it changes the bands but scatters nothing. Its atoms lie 4.8 Å apart, in rows that are 4.1 Å apart and run at 0° to [1-10] and 60° to [100]. r²SCAN's relaxation has 0.1 eV of smearing, and k-points that span 40 Å or more. With those it also tried a start with parallel moments and one with mixed signs. No moment of 0.1 μB stayed that lowers the cell by 3 meV, so the final runs start with no spin. The bare film, with which it's compared, is magnetic.", "tests": "Our sums gave free electrons' exact conductance within 1% in one, two and three dimensions, but they can miscount at a node or a small gap, usually upwards, unless the mesh there is very fine. Several metals' bulk conductances are within about 1% of those that a second code, our DFT code, gave by another method, and CoSi's and CuAl2's within 3%. A finer mesh moved most tested bulks' by at most about 1%. In seven films, of Cu, Ru, Mo, NiAl, MoP, CoSi and NbAs, a cutoff of 600 eV, 5 Å more vacuum, denser k-points or a finer mesh for the bands moved r²SCAN's conductance by at most 1.1%, its excess energy by 0.4% and its work function by 0.03 eV (0.7%). ", "lab_check": "The conductance hasn't been checked against measurements. The work functions missed our check, on 24 clean faces of ten elements, in films of 1.5 nm or more, against Derry, Kern and Worth's recommended values (as arXiv:1902.07811 quotes them). On average r²SCAN's were 0.28 eV (5.9%) off, PBEsol's 0.20 eV (4.2%) and RPBE's 0.41 eV (8.7%), mostly too low, where our mark was 5%. Their changes between faces were 38 to 43% off, against a mark of 35%, though about 89% had the right sign.", "doubts": ["Some of these results are doubtful; see the notes after them."], "results": {"r²SCAN": {"ballistic_conductance_along": {"[1-10]": {"in_quanta_of_2e2_over_h_per_nm_of_width": 4.43, "per_area_of_the_cross_section_per_fOhm_m2": 0.322, "the_bulk's_per_fOhm_m2": 0.622, "over_the_bulk's": 0.518, "over_the_bare_film's": 0.925, "quanta_with_the_chemical_potential_shifted_by_eV": {"-0.2": 5.56, "-0.1": 4.89, "+0.1": 4.87, "+0.2": 6.08}, "conductivity_over_the_bulk's_if_all_states_had_one_lifetime": 0.282}, "[100]": {"in_quanta_of_2e2_over_h_per_nm_of_width": 5.54, "per_area_of_the_cross_section_per_fOhm_m2": 0.403, "the_bulk's_per_fOhm_m2": 0.669, "over_the_bulk's": 0.602, "over_the_bare_film's": 0.937, "quanta_with_the_chemical_potential_shifted_by_eV": {"-0.2": 6.98, "-0.1": 6.58, "+0.1": 5.95, "+0.2": 7.09}, "conductivity_over_the_bulk's_if_all_states_had_one_lifetime": 0.394}}, "density_of_states_at_the_chemical_potential_per_eV_and_atom_of_the_conductor": 0.394, "the_bulk's_density_of_states": 0.356, "mean_of_the_two_faces'_work_functions_eV": 3.81, "adsorption_energy_eV_per_atom": -0.13}, "PBEsol": {"lengths_scaled_by": 0.9958, "ballistic_conductance_along": {"[1-10]": {"in_quanta_of_2e2_over_h_per_nm_of_width": 4.43, "per_area_of_the_cross_section_per_fOhm_m2": 0.323, "the_bulk's_per_fOhm_m2": 0.624, "over_the_bulk's": 0.518, "over_the_bare_film's": 0.915, "quanta_with_the_chemical_potential_shifted_by_eV": {"-0.2": 5.69, "-0.1": 4.97, "+0.1": 4.87, "+0.2": 6.26}, "conductivity_over_the_bulk's_if_all_states_had_one_lifetime": 0.28}, "[100]": {"in_quanta_of_2e2_over_h_per_nm_of_width": 5.52, "per_area_of_the_cross_section_per_fOhm_m2": 0.403, "the_bulk's_per_fOhm_m2": 0.672, "over_the_bulk's": 0.599, "over_the_bare_film's": 0.842, "quanta_with_the_chemical_potential_shifted_by_eV": {"-0.2": 7.06, "-0.1": 6.64, "+0.1": 5.92, "+0.2": 7.22}, "conductivity_over_the_bulk's_if_all_states_had_one_lifetime": 0.388}}, "density_of_states_at_the_chemical_potential_per_eV_and_atom_of_the_conductor": 0.425, "the_bulk's_density_of_states": 0.38, "mean_of_the_two_faces'_work_functions_eV": 3.88, "adsorption_energy_eV_per_atom": -0.25}, "RPBE": {"lengths_scaled_by": 1.0101, "ballistic_conductance_along": {"[1-10]": {"in_quanta_of_2e2_over_h_per_nm_of_width": 4.63, "per_area_of_the_cross_section_per_fOhm_m2": 0.333, "the_bulk's_per_fOhm_m2": 0.613, "over_the_bulk's": 0.543, "over_the_bare_film's": 0.972, "quanta_with_the_chemical_potential_shifted_by_eV": {"-0.2": 5.74, "-0.1": 5.04, "+0.1": 5.22, "+0.2": 6.53}, "conductivity_over_the_bulk's_if_all_states_had_one_lifetime": 0.287}, "[100]": {"in_quanta_of_2e2_over_h_per_nm_of_width": 5.8, "per_area_of_the_cross_section_per_fOhm_m2": 0.417, "the_bulk's_per_fOhm_m2": 0.661, "over_the_bulk's": 0.631, "over_the_bare_film's": 0.9, "quanta_with_the_chemical_potential_shifted_by_eV": {"-0.2": 7.01, "-0.1": 6.67, "+0.1": 6.24, "+0.2": 7.64}, "conductivity_over_the_bulk's_if_all_states_had_one_lifetime": 0.399}}, "density_of_states_at_the_chemical_potential_per_eV_and_atom_of_the_conductor": 0.495, "the_bulk's_density_of_states": 0.397, "mean_of_the_two_faces'_work_functions_eV": 3.72, "adsorption_energy_eV_per_atom": -0.01}}, "agreement_on_the_conductance_per_area": {"[1-10]": {"range_across_methods_as_percent_of_their_mean": 3, "it_is": "below the bulk's in every method"}, "[100]": {"range_across_methods_as_percent_of_their_mean": 4, "it_is": "below the bulk's in every method"}}, "inside_the_film": {"about": "In r²SCAN. The shares of the conductance along [1-10] weigh each state by its projections on the atoms' spheres, which favour d orbitals.", "layers": 5, "spacings_of_the_top_layers_in_the_bulk_and_here_A": [[2.131, 2.133], [2.131, 2.137], [2.131, 2.145]], "the_cover": {"atoms_per_nm2": 5.1, "height_over_the_conductor's_highest_atom_A": 1.15, "bonds_within_1.25_times_its_shortest_A": {"Si": [1.66], "Ti": [1.98]}, "percent_of_the_conductance": 0.4}, "percent_of_the_conductance_by_layer_from_the_top": [["TiSi2", 21.0], ["TiSi2", 16.8], ["TiSi2", 17.3], ["TiSi2", 15.8], ["TiSi2", 28.8]]}, "structure_in_r²SCAN": {"repeat_A": [[4.7607, 0.0, 0.0], [-2.3597, 4.1347, 0.0]], "currents'_directions": {"[1-10]": [1.0, 0.0, 0.0], "[100]": [0.502, 0.865, 0.0]}, "atoms_A": [["Si", 5.927, -4.669, 7.459], ["Si", 3.612, -3.481, 7.458], ["Ti", 3.564, -6.141, 7.436], ["Si", 5.998, -3.405, 9.59], ["Si", 3.528, -4.746, 9.589], ["Ti", 5.941, -6.144, 9.558], ["Si", 2.346, -2.663, 11.718], ["Si", 7.163, -5.478, 11.74], ["Ti", 4.759, -4.075, 11.716], ["Si", 4.731, -5.468, 13.843], ["Si", 4.714, -2.687, 13.855], ["Ti", 2.35, -4.062, 13.885], ["Si", 5.875, -4.918, 15.91], ["Si", 3.547, -3.355, 16.081], ["Ti", 3.533, -6.223, 15.992], ["H", 0.042, 1.104, 17.231]]}, "notes_on_the_results": {"doubts": ["Of the bare film. It has moments in r²SCAN, unlike the bulk in these runs. r²SCAN tends to overestimate a metal's moments, so they may be too large or spurious.", "Of the bare film. The methods differ by over half on the largest moment, which is part of their spread."]}, "run_times": ["r²SCAN relaxation of a bulk crystal, in VASP, 2 runs (6 atoms): 101 to 345 s each on 16 vCPUs (AMD EPYC).", "r²SCAN bands of a bulk crystal, in VASP (6 atoms): 865 s on 32 vCPUs (AMD EPYC).", "PBEsol relaxation of a bulk crystal, in VASP, 2 runs (6 atoms): 52 to 232 s each on 16 vCPUs (AMD EPYC).", "PBEsol bands of a bulk crystal, in VASP (6 atoms): 338 s on 32 vCPUs (Intel Xeon).", "RPBE relaxation of a bulk crystal, in VASP, 2 runs (6 atoms): 48 to 154 s each on 16 vCPUs (AMD EPYC).", "RPBE bands of a bulk crystal, in VASP (6 atoms): 447 s on 32 vCPUs (AMD EPYC).", "PBEsol relaxation of a film, in VASP, 10 runs (15 to 16 atoms): 163 to 1,724 s each on 16 vCPUs (AMD EPYC, Intel Xeon).", "r²SCAN relaxation of a film, in VASP, 4 runs (15 to 16 atoms): 925 to 3,349 s each on 16 vCPUs (AMD EPYC).", "r²SCAN single point of a film, in VASP, 8 runs (15 to 16 atoms): 819 to 3,520 s each on 16 vCPUs (AMD EPYC, Intel Xeon).", "r²SCAN bands of a film, in VASP, 2 runs (15 to 16 atoms): 2,774 to 5,827 s each on 16 vCPUs (Intel Xeon).", "r²SCAN single point of a bulk crystal, in VASP (6 atoms): 268 s on 16 vCPUs (Intel Xeon).", "PBEsol bands of a film, in VASP, 2 runs (15 to 16 atoms): 1,401 to 1,581 s each on 16 vCPUs (AMD EPYC).", "PBEsol single point of a film, in VASP, 2 runs (15 atoms): 528 to 700 s each on 16 vCPUs (AMD EPYC).", "PBEsol single point of a bulk crystal, in VASP (6 atoms): 182 s on 16 vCPUs (AMD EPYC).", "RPBE bands of a film, in VASP, 2 runs (15 to 16 atoms): 1,463 to 1,480 s each on 16 vCPUs (AMD EPYC).", "RPBE single point of a film, in VASP, 2 runs (15 atoms): 626 to 924 s each on 16 vCPUs (AMD EPYC).", "RPBE single point of a bulk crystal, in VASP (6 atoms): 209 s on 16 vCPUs (AMD EPYC).", "r²SCAN relaxation of a molecule, in VASP, 2 runs (2 atoms): 26 to 31 s each on 16 vCPUs (AMD EPYC).", "r²SCAN single point of a molecule, in VASP (2 atoms): 12 s on 16 vCPUs (AMD EPYC).", "PBEsol relaxation of a molecule, in VASP, 2 runs (2 atoms): 6 to 11 s each on 16 vCPUs (AMD EPYC, Intel Xeon).", "PBEsol single point of a molecule, in VASP (2 atoms): 7 s on 16 vCPUs (AMD EPYC).", "RPBE relaxation of a molecule, in VASP, 2 runs (2 atoms): 6 to 25 s each on 16 vCPUs (AMD EPYC).", "RPBE single point of a molecule, in VASP (2 atoms): 8 s on 16 vCPUs (AMD EPYC)."]}